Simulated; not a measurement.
{"formula": "AuInSn", "space_group": "Pnma", "property": "Mössbauer parameters", "of": {"nucleus": "197Au"}, "method": {"name": "r²SCAN", "program": "dft", "known_error": "Those of linear gold(I) were 11 to 38% too small, and those of square-planar gold(III) up to 1.9 mm/s off, most of all where the measured one is near zero."}, "notes": ["Spin–orbit coupling is left out, which can move the gradients at and beside Au, In and Sn. In our tests it moved some heavy elements' by next to nothing, and Bi's in Bi₂Se₃ by over half.", "The line was fitted to shifts from −1.47 to +2.45 mm/s, so one outside that range may be further off.", "The remaining notes are on the crystal's structure and ground state.", "r²SCAN puts grey tin, the reference for Sn, about 0.1 eV per atom too far below white tin, the metal (against the real difference in Mehl et al., arXiv:2010.07168). So a metal's formation energy can be about 0.1 eV too high for each Sn atom, as our fit to measured intermetallics also finds, with a wide scatter. That changes its energy above the hull only where elemental Sn is a competing phase."], "caution": "Some of these results are doubtful; see the notes after them.", "structure": {"cell": {"a": 9.474, "b": 4.672, "c": 6.607}, "sites": [["Au", "4c", 0.1231, 0.25, 0.2434], ["In", "4c", 0.3795, 0.25, 0.9977], ["Sn", "4c", 0.3688, 0.25, 0.4933]], "relaxed_in": "r²SCAN", "starting_structure": "a calculated one from the Alexandria database"}, "values": {"sites": {"Au": {"isomer_shift_mm_per_s": null, "quadrupole_splitting_mm_per_s": 0.14}}}, "ground_state": {"method": "r²SCAN", "program": "dft", "energy_above_hull_meV_per_atom": 17, "magnetic_order": "none"}, "notes_on_the_results": {"notes": ["The parameters are for atoms at rest. Velocities are for the γ ray of 77.3 keV. The splitting has the sign of eQVzz, for the ground level's tabulated quadrupole moment Q of +547 mb (Stone, IAEA, INDC(NDS)-0833, 2021).", "At Au the isomer shift comes out as +3.08 mm/s.", "At Au, a coarser mesh of k-points changes the quadrupole splitting by 0.09 mm/s.", "So its gradient, in 10²¹ V/m², isn't given as a value: Vzz = +1.29 towards a neighbouring In and η = 0.09.", "By Löwdin's projections in the DFT code, Au's d orbitals hold 9.59 electrons, and dxy + dx²−y² − (dxz + dyz)/2 − dz² is −0.01, with z along the axis of Vzz. These counts move charge from anions to cations, so they compare only between sites with like neighbours, and to about 0.03 electron. A positive imbalance makes Vzz more positive, but uneven p orbitals, which aren't counted, often outweigh it.", "The isomer shift is against a source in Pt, from the density at the nucleus by a straight line that is fitted to the measured shifts of 12 sites. It misses those by nearly a fifth of their range, so the shift isn't given as a value."]}, "run_times": {"this_property": ["r²SCAN single point with electric field gradients (12 atoms, 630 k-points): 64 s on 4 vCPUs (Intel Xeon).", "r²SCAN single point with electric field gradients on a coarser k-mesh as a check (12 atoms, 320 k-points): 29 s on 4 vCPUs (Intel Xeon).", "r²SCAN single point (12 atoms, 320 k-points): 24 s on 16 vCPUs (Intel Xeon).", "Together these used 13 vCPU-minutes."]}}